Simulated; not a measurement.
{"formula": "Mn5Ge3", "space_group": "I4/mcm", "property": "Bader charges", "method": {"name": "r²SCAN, with Bader's analysis of the density", "program": "our DFT code", "known_error": "In our tests on over 100 crystals, our DFT code's and VASP's mean charges of an element differed by 0.01 e in the median, and by about 0.3 e at most, in perchlorates, where our DFT code's match a calculation with all the electrons."}, "notes": ["Sites are numbered by element in the order of the structure's list, and are given only where an element's atoms differ by 0.05 e or more.", "A Bader charge is not an oxidation state: in a salt it's usually smaller, and in an alloy it also counts how the atoms share the space.", "Our own script averages the atoms' charges, and gives any maximum of the density on a bond between two like atoms of a non-metal or metalloid to those atoms.", "Electrons between the atoms, as in an electride, count as an atom's unless the density has a maximum there.", "The remaining notes are on the crystal's structure and ground state.", "r²SCAN can give a metal moments that are too large, or that the real one lacks, and can choose the wrong order.", "r²SCAN's large moments on Mn made several metals' volumes over 5% too large in our tests."], "caution": "The crystal's structure or ground state is in some doubt; see the notes after the results.", "structure": {"cell": {"a": 9.571, "c": 5.131}, "sites": [["Mn", "4b", 0, 0.5, 0.25], ["Mn", "16k", 0.0753, 0.2258, 0], ["Ge", "4a", 0, 0, 0.25], ["Ge", "8h", 0.1628, 0.6628, 0]], "relaxed_in": "r²SCAN", "starting_structure": "a guess, made by putting other elements into another crystal's structure, and relaxing or resizing it with learned potentials"}, "values": {"mean_charges_e": {"Mn": 0.52, "Ge": -0.87}, "charges_of_unlike_sites_e": {"Mn1": 0.39, "Mn2": 0.56, "Ge1": -0.82, "Ge2": -0.9}, "mean_basin_volumes_Å3": {"Mn": 12.4, "Ge": 18.6}}, "ground_state": {"method": "r²SCAN", "program": "our DFT code", "energy_above_hull_meV_per_atom": 22, "magnetic_order": "antiferromagnetic"}, "notes_on_the_results": {"notes": ["The remaining notes are on the crystal's structure and ground state.", "The crystal lies 22 meV per atom above another structure of this formula, one from the Materials Project in space group P6_3/mcm.", "Against the structure on which the magnetic orders were first compared, the lowest one's relaxation strains the crystal by up to 2.5% and shifts atoms by up to 0.04 Å."]}, "run_times": {"this_property": ["Our DFT code, r²SCAN single point with Bader charges (32 atoms, 180 k-points, spin-polarised): 2.3 min on 16 vCPUs (Intel Xeon)."]}}